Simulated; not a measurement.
{"property": "core-level binding energies and their shifts (XPS)", "surface": "amorphous HfO₂ with 6.7 F per nm²", "species": "HCOOH (formic acid), adsorbed whole. 1 of its O is bonded to 2 Hf of the surface. It donates 1 hydrogen bond. Within the slab 2 Hf–F bonds opened.", "structure_from": "r²SCAN+rVV10 in our DFT code relaxed it, after a search with a learned potential. It's the lowest structure found in which the adsorbate stays whole, but the search also met a lower product of a reaction. In that functional it lies at -1.58 eV from the clean slab and the free adsorbate.", "slab": "The slab was cut from a glass that the learned potential PET-MAD-S 1.6 quenched from the melt, and that r²SCAN+rVV10 relaxed to zero stress. Its lower part is held, and carries three split water molecules. That potential placed the water, and annealed the slab, and r²SCAN+rVV10 then chose among several forms. The top's F atoms took the places of the hydroxyls from four split water molecules. Here its cell has 57 O, 28 Hf, 8 F, 8 H and C in all, on 1.19 nm², which makes 0.84 of the added species per nm². This is one patch of 1.2 nm² of one glass, whose sites differ from each other and from other patches'. The clean face is metastable, as a rearranged form of a slab of 97 atoms lies about 0.3 eV lower in r²SCAN+rVV10.", "definition": "A binding energy is the energy that takes one electron out of that atom's core shell, with the other electrons relaxed and the nuclei held, as in the main line of an X-ray photoelectron spectrum (XPS). It counts from the clean face's vacuum level, with the substrate's own lines held where they are on the clean face, as spectra are aligned in practice. A measured spectrum counts from the sample's Fermi level, and so lies several eV lower, so it's the distances between the lines here, the substrate's included, that compare with one. A shift is this line less the other, so that a positive one is a higher binding energy. Its initial-state part is the change in the depth of the shell's Kohn–Sham level without a hole, and its final-state part is the rest, which is negative where the hole is better screened. Satellites, multiplets and vibrations are left out.", "method": "Plane-wave PAW DFT in VASP 6.6.1, in r²SCAN, HSE06 and PBEsol, all on that one structure, with a cutoff of 450 eV, real-space projectors, Gaussian smearing of 0.05 eV, the Γ point, and the Coulomb kernel cut off across the vacuum. The PAW files are O, Hf_sv_GW, F, H and C. Each energy is the difference of two self-consistent total energies, with and without the hole (ΔSCF). The hole is spherical and has no spin, and the rest of the core is frozen. The runs have no spin. The electron leaves the slab. Our own classical correction turns the thin slab, with a hole in every cell, into a thick solid with one hole. It treats the hole as a charge in a layered dielectric (after Komsa and Pasquarello, Phys. Rev. Lett. 110, 095505, 2013), whose permittivity is the slab's own answer to a field in r²SCAN. With a hole the bands' fillings are held, with few or no empty bands, so VASP's warnings of too few bands and of their order are expected. The energy is minimised until a step gains under 3 meV, or for at most 16 steps (twice, if those still gain over 30), in PBEsol from the ground state's orbitals, and then in each other functional from the last one's. That aims at the state which grows out of the ground state, though where the hole pulls an empty level down, electrons can drift into it. Charges are Bader's, from critic2, and count the hole's own. They're only a rough guide to a shift, since a hole makes its atom's basin swell, and the border between two atoms of one element moves easily. So a species' gain of Bader electrons overstates what the hole draws from the slab, most of all where its atom is bonded to the surface. A bond here is a distance within about 0.4 Å of the sum of two covalent radii.", "scale": "The calculation gives only differences, so each functional is made to match one measured line of each element, which no shift depends on: O 1s at 539.9 eV in H2O gas (as given by Ozaki et al., 2016); C 1s at 290.84 eV in CH4 gas (as given by Wang and Chong, 2025); Hf 4f7/2 at 14.2 eV from the Fermi level in hafnium (as given by the X-Ray Data Booklet), with HSE06 made to match r²SCAN on HfCl4 gas instead; F 1s at 694.31 eV in HF gas (as given by Beach, 1985). ", "known_errors": "Our lab check was on OH, water and small molecules on oxides, half of them on TiO₂. r²SCAN missed 14 measured shifts between two lines of one element in one sample by 0.30 eV on average, or 11% of their mean size (HSE06 by 0.31 eV and PBEsol by 0.29 eV), and by 1.1 at most, and had the right sign in 14 of the 14 of 0.2 eV or more. It missed 4 distances between lines of unlike elements by 0.34 eV on average, or 0.16% (HSE06 by 0.26 eV and PBEsol by 0.53 eV), and by 0.5 at most. That met our own marks. It had no case like this one, with such a species on this sort of substrate, so these values' errors may be larger. A transition metal's own line in a compound is less sure: r²SCAN missed 6 measured shifts of Ti, Cr, Fe and Co between gases by 0.45 eV on average, or 18% (HSE06 by 0.30 eV). The scale of Hf is set in a metallic crystal, and carries over to other materials less well. On such scales r²SCAN's binding energies of gases were off from measurements by -0.1 to +0.1 eV for Sn, -1.2 to -0.3 eV for Ti, -1.1 to -0.3 eV for Cr, +0.3 to +0.4 eV for Fe and +0.2 to +0.9 eV for Co (at most 0.3%), and no other element was tested. A distance between such a line and another element's has that error too, and shifts between like compounds should be surer. On the molecules by which we chose the PAW files, r²SCAN's shifts differed on average from those of all-electron PySCF, whose whole core relaxes, by 0.03 eV for O (2%; 8 molecules; 0.05 eV in the final-state part alone), 0.05 eV for C (1%; 10 molecules; 0.03 eV in the final-state part alone), 0.04 eV for Hf (2%; 3 molecules; 0.25 eV in the final-state part alone) and 0.03 eV for F (3%; 8 molecules; 0.01 eV in the final-state part alone). In tests on a few insulators and semiconductors, a line moved by 0.03 eV on average and 0.16 at most with the holes twice as far apart, at the same coverage (21 holes, in PBEsol); by 0.03 eV on average and 0.10 at most with a thicker slab (9 holes, in PBEsol); by 0.01 eV on average and 0.08 at most with a finer k-mesh (15 holes, in PBEsol); by 0.03 eV on average and 0.13 at most with a cutoff of 600 eV and exact projectors (9 holes, in r²SCAN). Between our thin slabs of one compound, the distance of the substrate's own lines from each other varies by up to about 0.4 eV (0.7 in SrTiO₃). No shift of a surface species from a free molecule was checked against measurements, and such a one also has the error of the face's vacuum level. The lines are for this coverage, and include the field of the species in the other cells. In three PBEsol tests outside metals, a quarter of the coverage moved a line by 0.14 to 0.37 eV, or 14 to 27% of the species' change to the vacuum level. A line also depends on its structure: bonds 0.02 Å shorter moved one molecule's Hf 4f by 0.22 eV.", "substrate": {"about": "Its own lines are of a hole on one atom near the clean slab's middle, which is only 7 Å under its outermost atoms, moved by their initial-state shifts to the mean of that element's atoms there.", "binding_energy_eV": {"Hf 4f7/2": {"r²SCAN": 21.88, "HSE06": 21.89, "PBEsol": 21.55}, "O 1s": {"r²SCAN": 535.63, "HSE06": 535.63, "PBEsol": 535.78}}, "standard_deviation_of_those_atoms'_levels_in_r²SCAN_eV": {"Hf": 0.26, "O": 0.31}, "electronic_permittivity_in_the_slab's_middle_in_r²SCAN": 4.3, "change_of_the_vacuum_level_from_the_clean_face's_in_r²SCAN_eV": -0.01}, "lines": [{"line": "O 1s", "atom": "O1", "which_is": "O in HCOOH, bonded to C, and to 2 Hf of the surface", "atoms_like_it_with_itself": 1, "bond_lengths_ang": {"C": [1.25], "surface Hf": [2.23, 2.64]}, "height_over_the_clean_face's_outermost_heavy_atom_ang": -1.8, "binding_energy_eV": {"r²SCAN": 539.08, "HSE06": 539.06, "PBEsol": 539.08}, "shifts": [{"from": "the substrate's own line", "eV": {"r²SCAN": 3.45, "HSE06": 3.43, "PBEsol": 3.3}, "initial-state_part_in_r²SCAN_eV": 2.14, "final-state_part_in_r²SCAN_eV": 1.31}, {"from": "free HCOOH's O bonded to C", "eV": {"r²SCAN": 0.2, "HSE06": 0.18, "PBEsol": 0.11}, "initial-state_part_in_r²SCAN_eV": 2.07, "final-state_part_in_r²SCAN_eV": -1.87}], "in_r²SCAN": {"bader_charge_without_and_with_the_hole_e": [-1.27, -0.73], "species'_gain_of_bader_electrons_with_the_hole": 0.18, "correction_for_the_hole's_images_already_included_eV": 2.67}}, {"line": "C 1s", "atom": "C2", "which_is": "C in HCOOH, bonded to H and 2 O", "atoms_like_it_with_itself": 1, "bond_lengths_ang": {"H": [1.09], "O": [1.25, 1.27]}, "height_over_the_clean_face's_outermost_heavy_atom_ang": -0.7, "doubt": "Its energy was slow to settle, probably as electrons drifted into a level that the hole pulls down. So every functional's value may include some or all of that transfer, and a measured line may be split, or lie higher. ", "binding_energy_eV": {"r²SCAN": 294.91, "HSE06": 295.45, "PBEsol": 294.64}, "shifts": [{"from": "free HCOOH's C bonded to H and 2 O", "eV": {"r²SCAN": -0.82, "HSE06": -0.47, "PBEsol": -0.95}, "initial-state_part_in_r²SCAN_eV": 1.64, "final-state_part_in_r²SCAN_eV": -2.46}], "in_r²SCAN": {"bader_charge_without_and_with_the_hole_e": [1.65, 0.48], "species'_gain_of_bader_electrons_with_the_hole": 0.46, "correction_for_the_hole's_images_already_included_eV": 2.52}}, {"line": "O 1s", "atom": "O3", "which_is": "O in HCOOH, bonded to H and C", "atoms_like_it_with_itself": 1, "bond_lengths_ang": {"H": [1.03], "C": [1.27]}, "hydrogen_bonds": ["donated to F, 1.44 Å from the H"], "height_over_the_clean_face's_outermost_heavy_atom_ang": 0.4, "doubt": "Its energy was slow to settle, probably as electrons drifted into a level that the hole pulls down. So every functional's value may include some or all of that transfer, and a measured line may be split, or lie higher. ", "binding_energy_eV": {"r²SCAN": 539.94, "HSE06": 539.99, "PBEsol": 539.87}, "shifts": [{"from": "the substrate's own line", "eV": {"r²SCAN": 4.31, "HSE06": 4.36, "PBEsol": 4.1}, "initial-state_part_in_r²SCAN_eV": 2.54, "final-state_part_in_r²SCAN_eV": 1.77}, {"from": "free HCOOH's O bonded to H and C", "eV": {"r²SCAN": -0.82, "HSE06": -0.76, "PBEsol": -0.89}, "initial-state_part_in_r²SCAN_eV": 0.86, "final-state_part_in_r²SCAN_eV": -1.68}], "in_r²SCAN": {"bader_charge_without_and_with_the_hole_e": [-1.21, -0.71], "species'_gain_of_bader_electrons_with_the_hole": 0.23, "correction_for_the_hole's_images_already_included_eV": 2.81}}, {"line": "Hf 4f7/2", "atom": "Hf4", "which_is": "surface Hf bonded to 6 O, and to O of the species", "atoms_like_it_with_itself": 1, "bond_lengths_ang": {"O": [2.06, 2.1, 2.15, 2.19, 2.2, 2.27], "species O": [2.23]}, "height_over_the_clean_face's_outermost_heavy_atom_ang": -3.9, "binding_energy_eV": {"r²SCAN": 22.45, "HSE06": 22.46, "PBEsol": 22.08}, "shifts": [{"from": "the substrate's own line", "eV": {"r²SCAN": 0.56, "HSE06": 0.58, "PBEsol": 0.53}, "initial-state_part_in_r²SCAN_eV": 0.57, "final-state_part_in_r²SCAN_eV": -0.01}], "in_r²SCAN": {"bader_charge_without_and_with_the_hole_e": [2.66, 2.79], "correction_for_the_hole's_images_already_included_eV": 2.32}}, {"line": "F 1s", "atom": "F5", "which_is": "surface F bonded to Hf", "atoms_like_it_with_itself": 2, "bond_lengths_ang": {"Hf": [2.01]}, "hydrogen_bonds": ["accepted from O, 1.44 Å from the H"], "height_over_the_clean_face's_outermost_heavy_atom_ang": -0.7, "binding_energy_eV": {"r²SCAN": 690.41, "HSE06": 690.33, "PBEsol": 690.44}, "in_r²SCAN": {"bader_charge_without_and_with_the_hole_e": [-0.73, 0.02], "correction_for_the_hole's_images_already_included_eV": 2.71}}, {"line": "Hf 4f7/2", "atom": "Hf6", "which_is": "surface Hf bonded to 3 O and 3 F, and to O of the species", "atoms_like_it_with_itself": 1, "bond_lengths_ang": {"O": [1.98, 2.01, 2.06], "F": [2.01, 2.18, 2.27], "species O": [2.64]}, "height_over_the_clean_face's_outermost_heavy_atom_ang": -2.6, "binding_energy_eV": {"r²SCAN": 22.53, "HSE06": 22.57, "PBEsol": 22.17}, "shifts": [{"from": "the substrate's own line", "eV": {"r²SCAN": 0.65, "HSE06": 0.68, "PBEsol": 0.61}, "initial-state_part_in_r²SCAN_eV": 0.37, "final-state_part_in_r²SCAN_eV": 0.28}], "in_r²SCAN": {"bader_charge_without_and_with_the_hole_e": [2.71, 2.89], "correction_for_the_hole's_images_already_included_eV": 2.42}}], "agreement_of_the_functionals": {"shifts_whose_sign_they_agree_on": 7, "shifts_whose_sign_they_disagree_on": 0, "their_mean_span": "0.18 eV, or 11% of the shifts' mean size"}, "clean_face's_top_atoms'_binding_energies_in_r²SCAN_eV": ["F bonded to 2 Hf, 1.6 Å deep: 691.22", "Hf bonded to 5 O and F, 3.2 Å deep: 22.53", "O bonded to 3 Hf, 2.7 Å deep: 535.73", "F bonded to Hf, 0.0 Å deep: 690.53", "Hf bonded to 6 O and F, 3.5 Å deep: 22.35", "Hf bonded to 5 F and O, 1.8 Å deep: 23.44", "Hf bonded to 3 O and 4 F, 2.7 Å deep: 22.87", "Hf bonded to 4 O and 2 F, 3.4 Å deep: 22.77"], "structure": {"about": "In Å, with z along the outward normal. The atoms with lines are numbered, and the rest of the species and the slab's nearest atoms follow.", "cell_ang": [[11.045, 0.0, 0.0], [-0.301, 10.819, 0.0], [0.0, 0.0, 23.0]], "atoms": ["O1 0.00 0.00 0.00", "C2 -0.28 -0.38 1.16", "O3 0.26 0.12 2.20", "Hf4 -0.69 -0.45 -2.08", "F5 1.81 1.71 1.15", "Hf6 1.50 2.02 -0.81", "H 0.94 0.83 1.90", "H -1.02 -1.17 1.31", "O 3.28 2.16 -1.69", "O 0.59 3.09 -2.24", "O -2.48 -0.67 -3.08", "O 1.20 0.46 -2.13", "O -1.65 1.44 -1.74", "F 2.05 4.02 -0.17", "O 0.05 -2.45 -2.56", "O -0.10 -0.35 -4.20", "O -1.97 -1.93 -0.92", "F -0.36 2.96 0.08", "F 0.25 -3.33 0.25", "F 3.76 0.10 0.06", "Hf -1.28 3.59 -1.66", "Hf -1.02 -3.69 -1.39", "Hf -2.17 -0.31 -5.09", "Hf -3.49 1.34 -2.80", "Hf 1.93 0.58 -4.10", "Hf -3.82 -1.95 -2.04", "Hf 0.49 -2.58 -4.61", "O -2.20 1.76 -4.43"]}, "run_times": ["the ground state of a slab in VASP, in PBEsol and then r²SCAN and then HSE06, with its answer to a field (102 atoms): 1,684 s on 16 vCPUs (Intel Xeon).", "a core hole of a slab in VASP, in PBEsol and then r²SCAN and then HSE06, 6 runs (102 atoms): 1,098 to 2,097 s each on 16 vCPUs (AMD EPYC, Intel Xeon)."]}